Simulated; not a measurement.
{"formula": "CaCuP2O7", "space_group": "P-1", "property": "band gap", "method": {"name": "HSE06, without phonons or spin–orbit coupling", "program": "dft", "known_error": "In our tests on nine magnetic oxides of copper, HSE06's gap was always wider than the measured one, by 1.4 eV on average."}, "notes": ["Whether the gap is direct is judged in the zone of the magnetic cell, which is twice as large as the crystal's primitive cell and folds its bands.", "Excitations within a partly filled d shell can absorb light far below this gap.", "The remaining notes are on the crystal's structure and ground state.", "r²SCAN can choose the wrong magnetic order, or give one to a crystal that really has none."], "structure": {"cell": {"a": 6.209, "b": 6.375, "c": 7.057, "alpha": 68.24, "beta": 85.91, "gamma": 82.38}, "sites": [["Ca", "2i", 0.1528, 0.2259, 0.3589], ["Cu", "2i", 0.3386, 0.3968, 0.7448], ["P", "2i", 0.1589, 0.7359, 0.2363], ["P", "2i", 0.3692, 0.8633, 0.827], ["O", "2i", 0.0225, 0.4032, 0.769], ["O", "2i", 0.0904, 0.8883, 0.3533], ["O", "2i", 0.2163, 0.8946, 0.0113], ["O", "2i", 0.2593, 0.7152, 0.7453], ["O", "2i", 0.3651, 0.1095, 0.673], ["O", "2i", 0.3556, 0.5595, 0.3208], ["O", "2i", 0.407, 0.239, 0.0923]], "relaxed_in": "r²SCAN", "starting_structure": "a calculated one from the Alexandria database"}, "values": {"band_gap_eV": 4.19, "gap_type": "direct", "least_direct_gap_eV": 4.19, "sizes_of_the_largest_moments_within_atomic_spheres_μB": {"Cu": 0.8}}, "ground_state": {"method": "r²SCAN", "program": "dft", "energy_above_hull_meV_per_atom": 24, "band_gap_eV": 1.52, "magnetic_order": "antiferromagnetic"}, "notes_on_the_results": {"notes": ["The remaining notes are on the crystal's structure and ground state.", "The crystal lies 24 meV per atom above another structure of this formula, a measured one (COD 1001428) in space group P2_1/c."]}, "run_times": {"this_property": ["HSE06 single point with band energies (44 atoms, 18 k-points, bands at 8 k-points, spin-polarised): 1.7 min on 32 vCPUs (AMD EPYC)."]}}